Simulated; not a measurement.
{"formula": "HfTiSb", "space_group": "P4/nmm", "property": "Mössbauer parameters", "of": {"nucleus": "121Sb"}, "method": {"name": "r²SCAN", "program": "dft", "known_error": "In our tests its isomer shifts missed 16 measured ones by 0.5 mm/s on average, and its quadrupole couplings missed 83 measured ones of various elements, three of them Sb's, by 10% in the median."}, "notes": ["The parameters are for atoms at rest. Velocities are for the γ ray of 37.13 keV. The coupling is eQVzz, for the ground level's tabulated quadrupole moment Q of −543 mb (Stone, IAEA, INDC(NDS)-0833, 2021).", "The isomer shift is against InSb, from the density at the nucleus by a straight line that is fitted to the measured shifts of 16 sites. In our tests that line put InSb itself at +0.47 mm/s, and not at zero. How well it ranks similar crystals hasn't been tested.", "Spin–orbit coupling is left out, which can move the gradients at and beside Hf and Sb. In our tests it moved some heavy elements' by next to nothing, and Bi's in Bi₂Se₃ by over half."], "structure": {"origin_choice": 2, "cell": {"a": 3.916, "c": 7.859}, "sites": [["Hf", "2c", 0.25, 0.25, 0.3703], ["Ti", "2a", 0.75, 0.25, 0], ["Sb", "2c", 0.25, 0.25, 0.7439]], "relaxed_in": "r²SCAN", "starting_structure": "a calculated one from the Alexandria database"}, "values": {"sites": {"Sb": {"isomer_shift_mm_per_s": 2.68, "quadrupole_coupling_mm_per_s": -0.26, "Vzz_1e21_V_per_m2": 0.6, "asymmetry": 0, "Vzz_axis": "along c (towards a neighbouring Hf)"}}}, "ground_state": {"method": "r²SCAN", "program": "dft", "energy_above_hull_meV_per_atom": 0, "magnetic_order": "none"}, "notes_on_the_results": {"notes": ["By Löwdin's projections, Sb's valence shell holds 1.43 s and 3.78 p electrons, of which the p orbital along the axis of Vzz holds 1.27 electrons, and the two across it 1.25 each on average. These counts move charge from anions to cations, so they compare only between sites with like neighbours, and to about 0.03 electron. In our tests an imbalance of under 0.2 electron followed the gradient poorly. In a few test crystals an s electron was worth about −19 mm/s of shift, and a p electron +1."]}, "run_times": {"this_property": ["r²SCAN single point with electric field gradients (6 atoms, 3,150 k-points): 14 s on 16 vCPUs (AMD EPYC).", "r²SCAN single point with electric field gradients (6 atoms, 1,536 k-points): 25 s on 4 vCPUs (AMD EPYC).", "r²SCAN single point (6 atoms, 810 k-points): 18 s on 4 vCPUs (AMD EPYC).", "Together these used 6.6 vCPU-minutes."]}}